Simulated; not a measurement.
{"formula": "ZrMn", "space_group": "Fd-3m", "property": "relaxed structure and formation energy", "method": {"name": "r²SCAN", "program": "dft", "known_error": "On magnetic metals in our tests, it missed measured formation enthalpies by 0.08 eV per atom and volumes by 2% on average. Its competing phases and elements may have used any of our builds. Put on one zero, their energies agreed within 0.13 meV per atom in nine of ten, but about one magnetic run in fifty ended in another state."}, "notes": ["The hull is built from a list of measured and predicted phases of these elements, in the same method. Most of those were relaxed by a learned potential and then loosely by DFT, which in a few left the potential's cell as it was.", "In our tests the cohesive energies of 22 transition metals missed by 0.4 eV per atom on average, and a compound carries its elements' errors in proportion.", "The states at the Fermi level are averaged over about 0.1 eV.", "A label such as Mn1 counts that element's sites, in the structure's order.", "The formation energy is relative to ω-Zr (lower in r²SCAN than its usual form) and antiferromagnetic δ-Mn (lower in r²SCAN than its usual form).", "r²SCAN can give a metal moments that are too large, or that the real one lacks, and can choose the wrong order.", "r²SCAN's large moments on Mn made several metals' volumes over 5% too large in our tests."], "caution": "Some of these results are doubtful; see the notes after them.", "structure": {"origin_choice": 2, "cell": {"a": 12.127}, "sites": [["Zr", "48f", 0.4311, 0.125, 0.125], ["Mn", "16c", 0, 0, 0], ["Mn", "32e", 0.2056, 0.2056, 0.2056]], "relaxed_in": "r²SCAN", "before_relaxation": {"source": "a guess, made by putting other elements into another crystal's structure, and relaxing or resizing it with learned potentials", "space_group": "Fd-3m", "origin_choice": 2, "cell": {"a": 12.092}, "sites": [["Zr", "48f", 0.4305, 0.125, 0.125], ["Mn", "16c", 0, 0, 0], ["Mn", "32e", 0.2088, 0.2088, 0.2088]]}}, "values": {"formation_energy_eV_per_atom": -0.109, "energy_above_hull_meV_per_atom": 20, "cohesive_energy_eV_per_atom": 4.57, "band_gap_eV": 0.0, "states_at_fermi_level_per_eV_per_atom": 0.71, "unenhanced_sommerfeld_coefficient_mJ_per_K2_per_mol_of_atoms": 1.68, "density_g_per_cm3": 6.53, "volume_Å3_per_atom": 18.58, "magnetic_order": "ferrimagnetic", "kind_of_order_is_decided_in_this_method": false, "net_moment_μB_per_formula_unit": 0.21, "dimensions_of_bonding": 3, "is_polar": false, "nearest_neighbours_Å": {"Mn–Mn": 2.61, "Zr–Mn": 2.92}, "neighbours": {"Zr": "6 Mn (2 at 2.92, 2 at 3.06 and 2 at 3.07 Å) and 8 Zr (4 at 3.18 and 4 at 3.33 Å)", "Mn1": "6 Mn at 2.61 Å and 6 Zr at 3.07 Å [icosahedron]", "Mn2": "6 Mn (3 at 2.61 and 3 at 2.76 Å) and 6 Zr (3 at 2.92 and 3 at 3.06 Å) [icosahedron]"}, "lowest_mixture_of_other_formulas": [{"formula": "ZrMn2", "space_group": "P6_3/mmc", "share_of_atoms": 0.75, "formation_energy_eV_per_atom": -0.171, "structure_is_from": "the Materials Project"}, {"formula": "Zr", "share_of_atoms": 0.25}], "energy_above_that_mixture_meV_per_atom": 20}, "notes_on_the_results": {"notes": ["DFT reaches this structure both by itself and after a learned potential has taken the relaxation's first steps. No distortion of lower symmetry was looked for, except any that an order of spins or orbitals brings, so the crystal may be unstable against one.", "Another order lies about as low in the rougher runs, and the net moment is small, so the kind of order isn't decided.", "Learned potentials relaxed some other structures of this formula and put them higher, and DFT didn't calculate them, so one may still be lower. The nearest are in space groups Pm-3m and Cmcm, and are estimated to lie about 50 and 55 meV per atom higher.", "The relaxed crystal is itself among the listed phases, one built by analogy with a form of HfMn.", "In its magnetic order, a distortion strains the crystal by up to 0.3% and shifts atoms by up to 0.07 Å, which is averaged out in the structure that is given."]}, "run_times": {"relaxation_and_ground_state": ["The learned potential PET-OMat, first guess at the structure, which DFT may not use (24 atoms): 12 s on 4 vCPUs (AMD EPYC).", "r²SCAN single point, 2 runs (24 atoms, 3×3×3 k-mesh, spin-polarised): 52 s to 8.7 min each on 4 vCPUs (Intel Xeon).", "r²SCAN relaxation, 6 runs (spin-polarised): from 34 s (24 atoms, 4×4×4 k-mesh, 4 steps) to 5.0 min (48 atoms, 75 k-points, 6 steps) on 16 vCPUs (Intel Xeon), summing to 14 min.", "r²SCAN single point, 4 runs (24 atoms, 4×4×4 k-mesh, spin-polarised, light settings): 30 to 63 s each on 4 vCPUs (Intel Xeon), summing to 2.8 min.", "r²SCAN single point, 25 runs (spin-polarised): from 13 s (24 atoms, 4×4×4 k-mesh, light settings) to 83 s (48 atoms, 32 k-points, light settings) on 16 vCPUs (Intel Xeon), summing to 16 min.", "r²SCAN single point with band energies (24 atoms, 192 k-points, bands at 95 k-points, spin-polarised): 4.3 min on 16 vCPUs (Intel Xeon).", "Together these used 10 vCPU-hours."]}}